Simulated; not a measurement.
{"formula": "C9H10AgNO2", "space_group": "P2_1", "property": "electric field gradients and quadrupole couplings", "method": {"name": "r²SCAN+rVV10", "program": "dft", "known_error": "In our tests on 74 crystals, 83 quadrupole couplings of various elements lay typically 10% from the measured ones, and within 25% four times in five, though small ones can be far off."}, "notes": ["The gradients are for atoms at rest. Vzz is the tensor's principal value of largest size. A coupling is the size of eQVzz/h, for the isotope's tabulated quadrupole moment Q (Stone, IAEA, INDC(NDS)-0833, 2021). A site's number counts its element's sites in the structure's order.", "Our tests had no ²H, and no ¹⁴N in a molecule. Where water or a CH₃, NH₃ or NH₄ group turns, a measured coupling is an average, and can be far smaller.", "The remaining notes are on the crystal's structure and ground state.", "r²SCAN+rVV10 puts Cu's and Ag's filled d levels too high, so such a compound's gap is typically 0.6 to 1.1 eV too narrow, and can close."], "caution": "Some of these results are doubtful; see the notes after them.", "structure": {"cell": {"a": 7.23, "b": 6.264, "c": 9.706, "beta": 105.96}, "sites": [["Ag", "2a", 0.077, -0.0081, 0.1127], ["C", "2a", 0.0435, 0.4342, 0.2689], ["C", "2a", 0.0524, 0.1348, 0.4257], ["C", "2a", 0.0513, 0.7644, 0.6862], ["C", "2a", 0.2365, 0.4768, 0.3367], ["C", "2a", 0.2433, 0.1797, 0.4954], ["C", "2a", 0.2636, 0.7285, 0.7482], ["C", "2a", 0.3161, 0.5214, 0.8346], ["C", "2a", 0.3358, 0.3512, 0.4516], ["C", "2a", 0.465, 0.0141, 0.112], ["O", "2a", 0.385, 0.1076, -0.0022], ["O", "2a", 0.3766, 0.921, 0.1919], ["N", "2a", 0.2292, 0.516, 0.9552], ["H", "2a", 0.02, 0.5033, 0.5386], ["H", "2a", 0.0374, 0.0371, 0.8171], ["H", "2a", 0.2821, 0.64, 1.0228], ["H", "2a", 0.2771, 0.3786, 1.0104], ["H", "2a", 0.2647, 0.3827, 0.7667], ["H", "2a", 0.3072, 0.6115, 0.3021], ["H", "2a", 0.3191, 0.0842, 0.5866], ["H", "2a", 0.3267, 0.8629, 0.8172], ["H", "2a", 0.3325, 0.7201, 0.661], ["H", "2a", 0.4829, 0.3884, 0.5098]], "relaxed_in": "r²SCAN+rVV10", "starting_structure": "a measured one from the Crystallography Open Database"}, "values": {"sites": {"Ag": {"Vzz_1e21_V_per_m2": -22.4, "asymmetry": 0.2}, "C1": {"Vzz_1e21_V_per_m2": 2.89, "asymmetry": 0.17}, "C2": {"Vzz_1e21_V_per_m2": 3.06, "asymmetry": 0.05}, "C3": {"Vzz_1e21_V_per_m2": 2.94, "asymmetry": 0.33}, "C4": {"Vzz_1e21_V_per_m2": 3.17, "asymmetry": 0.05}, "C5": {"Vzz_1e21_V_per_m2": 3.06, "asymmetry": 0.17}, "C6": {"Vzz_1e21_V_per_m2": -1.09, "asymmetry": 0.87}, "C7": {"Vzz_1e21_V_per_m2": 2.47, "asymmetry": 0.33}, "C8": {"Vzz_1e21_V_per_m2": 3.09, "asymmetry": 0.06}, "C9": {"Vzz_1e21_V_per_m2": 3.99, "asymmetry": 0.39}, "O1": {"Vzz_1e21_V_per_m2": -12.6, "asymmetry": 0.39, "isotope": "17O", "quadrupole_coupling_size_MHz": 7.82, "highest_NQR_line_MHz": 2.28}, "O2": {"Vzz_1e21_V_per_m2": 9.66, "asymmetry": 0.9, "isotope": "17O", "quadrupole_coupling_size_MHz": 5.98, "highest_NQR_line_MHz": 1.61}, "N": {"Vzz_1e21_V_per_m2": -5.31, "asymmetry": 0.55, "Vzz_axis": "at 61° to the line to its nearest atom, an H", "isotope": "14N", "quadrupole_coupling_size_MHz": 2.62, "highest_NQR_line_MHz": 2.33}, "H1": {"Vzz_1e21_V_per_m2": 2.86, "asymmetry": 0.07, "isotope": "2H", "quadrupole_coupling_size_MHz": 0.197, "highest_NQR_line_MHz": 0.151}, "H2": {"Vzz_1e21_V_per_m2": 2.78, "asymmetry": 0.06, "isotope": "2H", "quadrupole_coupling_size_MHz": 0.192, "highest_NQR_line_MHz": 0.147}, "H3": {"Vzz_1e21_V_per_m2": 3.36, "asymmetry": 0.11, "isotope": "2H", "quadrupole_coupling_size_MHz": 0.232, "highest_NQR_line_MHz": 0.18}, "H4": {"Vzz_1e21_V_per_m2": 3.16, "asymmetry": 0.08, "isotope": "2H", "quadrupole_coupling_size_MHz": 0.218, "highest_NQR_line_MHz": 0.168}, "H5": {"Vzz_1e21_V_per_m2": 2.69, "asymmetry": 0.05, "isotope": "2H", "quadrupole_coupling_size_MHz": 0.186, "highest_NQR_line_MHz": 0.142}, "H6": {"Vzz_1e21_V_per_m2": 2.75, "asymmetry": 0.06, "isotope": "2H", "quadrupole_coupling_size_MHz": 0.19, "highest_NQR_line_MHz": 0.146}, "H7": {"Vzz_1e21_V_per_m2": 2.89, "asymmetry": 0.05, "isotope": "2H", "quadrupole_coupling_size_MHz": 0.199, "highest_NQR_line_MHz": 0.152}, "H8": {"Vzz_1e21_V_per_m2": 2.58, "asymmetry": 0.04, "isotope": "2H", "quadrupole_coupling_size_MHz": 0.178, "highest_NQR_line_MHz": 0.136}, "H9": {"Vzz_1e21_V_per_m2": 2.69, "asymmetry": 0.03, "isotope": "2H", "quadrupole_coupling_size_MHz": 0.186, "highest_NQR_line_MHz": 0.141}, "H10": {"Vzz_1e21_V_per_m2": 2.85, "asymmetry": 0.06, "isotope": "2H", "quadrupole_coupling_size_MHz": 0.197, "highest_NQR_line_MHz": 0.151}}}, "ground_state": {"method": "r²SCAN+rVV10", "program": "dft", "energy_above_hull_meV_per_atom": 170, "magnetic_order": "none"}, "notes_on_the_results": {"notes": ["By Löwdin's projections, N's p orbital along the axis of Vzz holds 1.64 electrons, and the two across it 1.29 each on average. These counts move charge from anions to cations, so they compare only between sites with like neighbours, and to about 0.03 electron. In our tests such counts followed large changes of a gradient, but not always those of about 10%.", "Where the asymmetry is near 1, Vzz's sign and axis say little.", "The remaining notes are on the crystal's structure and ground state.", "Its volume ends 6% smaller than in the measured structure from which it began. The calculation leaves out thermal and zero-point expansion."]}, "run_times": {"this_property": ["r²SCAN+rVV10 single point with electric field gradients (46 atoms, 90 k-points): 20 s on 16 vCPUs (AMD EPYC).", "r²SCAN+rVV10 single point (46 atoms, 90 k-points): 37 s on 16 vCPUs (AMD EPYC).", "Together these used 15 vCPU-minutes."]}}